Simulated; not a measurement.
{"formula": "CeTh5S6", "space_group": "C2/m", "property": "band gap", "method": {"name": "HSE06, without phonons or spin–orbit coupling", "program": "dft", "known_error": "In our tests HSE06 left no gap in two magnets that are measured to have one of about 1 eV or more."}, "notes": ["The calculation keeps the crystal's symmetry, so it could miss a gap that needs orbitals or charges to order, or atoms to pair.", "The remaining notes are on the crystal's structure and ground state.", "r²SCAN leaves the 4f electron of trivalent Ce at the Fermi level, which can make an insulator a metal. A partly filled 4f shell has several states in r²SCAN, and a calculation can end in one that is up to 0.1 eV per atom above the lowest.", "r²SCAN can give a metal moments that are too large, or that the real one lacks, and can choose the wrong order."], "caution": "The crystal's structure or ground state is in some doubt; see the notes after the results.", "values": {"band_gap_eV": 0.0}, "structure": {"cell": {"a": 7.002, "b": 12.169, "c": 7.028, "beta": 109.54}, "sites": [["Ce", "2a", 0, 0, 0], ["Th", "2d", 0, 0.5, 0.5], ["Th", "4g", 0, 0.3335, 0], ["Th", "4h", 0, 0.1658, 0.5], ["S", "4i", 0.2507, 0, 0.7508], ["S", "8j", 0.2506, 0.1671, 0.2503]], "relaxed_in": "r²SCAN", "starting_structure": "a calculated one from the Alexandria database"}, "ground_state": {"method": "r²SCAN", "program": "dft", "energy_above_hull_meV_per_atom": 3, "band_gap_eV": 0.0, "band_gap_with_spin_orbit_eV": 0.0, "magnetic_order": "ferromagnetic", "kind_of_order_is_decided_in_this_method": false}, "notes_on_the_results": {"notes": ["Neither spin has a gap at the Fermi level in HSE06.", "The remaining notes are on the crystal's structure and ground state.", "The magnetic order is undecided, since the lowest states are too close to rank with confidence.", "The magnetic order is in doubt, since the runs that ranked the orders may have filled the orbitals differently."]}, "run_times": {"this_property": ["HSE06 single point with band energies (12 atoms, 4×4×4 k-mesh, bands at 9 k-points, spin-polarised): 34 min on 16 vCPUs (Intel Xeon).", "HSE06 single point with band energies (12 atoms, 4×4×4 k-mesh, bands at 9 k-points, spin-polarised): 4.9 min on 32 vCPUs (Intel Xeon).", "PBEsol+U single point, 2 runs (12 atoms, 8 k-points, spin-polarised): 15 to 52 s each on 4 vCPUs (Intel Xeon).", "PBEsol+U search for the lowest filling of the orbitals (12 atoms, 8 k-points, spin-polarised, light settings): 35 s on 4 vCPUs (Intel Xeon).", "Together these used 12 vCPU-hours."]}}